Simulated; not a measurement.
{"formula": "Ta2FePdSn2", "space_group": "I-42d", "property": "relaxed structure and formation energy", "method": {"name": "r²SCAN", "program": "dft", "known_error": "On alloys and other crystals with few anions or none in our tests, it missed measured formation enthalpies by 0.05 eV per atom and volumes by 1.5% on average. Its competing phases and elements may have used any of our builds. Put on one zero, their energies agreed within 0.13 meV per atom in nine of ten, but about one magnetic run in fifty ended in another state."}, "notes": ["A learned potential took the relaxation's first steps, and DFT finished it. No distortion of lower symmetry was looked for, except any that an order of spins or orbitals brings, so the crystal may be unstable against one.", "The values with spin–orbit coupling rest on a further run, with no atom moved. All the others leave it out.", "The hull is built from a list of measured and predicted phases of these elements, in the same method. Most of those were relaxed by a learned potential and then loosely by DFT, which in a few left the potential's cell as it was.", "In our tests the cohesive energies of 22 transition metals missed by 0.4 eV per atom on average, and a compound carries its elements' errors in proportion.", "Our list of phases has no other structure of this formula, so none was compared.", "r²SCAN puts the magnetic metals Cr, Fe and Co too low in energy beside many of their compounds, so one that has been made can seem unstable, most of all where that element is among its competing phases. In our tests, the formation energies of CoSb, Co₂P, Zr₂Co, HfCo₂, FeGe, FeSi and Cr₃Si lay about 0.1 to 0.2 eV per atom above measured ones, but those of Pt's alloys with Cr or Fe (CrPt₃, FePt, FePt₃ and Fe₃Pt) lay about as far below.", "In an intermetallic compound, boride, carbide or silicide of a transition metal, the gap in r²SCAN can be too wide as well as too narrow."], "structure": {"cell": {"a": 6.09, "c": 12.065}, "sites": [["Ta", "8d", 0.2307, 0.25, 0.125], ["Fe", "4a", 0, 0, 0], ["Pd", "4b", 0, 0, 0.5], ["Sn", "8d", 0.7572, 0.25, 0.125]], "relaxed_in": "r²SCAN", "before_relaxation": {"source": "a calculated one from the Open Quantum Materials Database", "space_group": "I-42d", "cell": {"a": 6.128, "c": 12.159}, "sites": [["Ta", "8d", 0.232, 0.25, 0.125], ["Fe", "4a", 0, 0, 0], ["Pd", "4b", 0, 0, 0.5], ["Sn", "8d", 0.7583, 0.25, 0.125]]}}, "values": {"formation_energy_eV_per_atom": -0.148, "energy_above_hull_meV_per_atom": 71, "cohesive_energy_eV_per_atom": 5.35, "band_gap_eV": 0.79, "gap_is_direct": false, "least_direct_gap_eV": 1.12, "density_g_per_cm3": 11.3, "volume_Å3_per_atom": 18.65, "magnetic_order": "none", "formation_energy_with_spin_orbit_eV_per_atom": -0.145, "band_gap_with_spin_orbit_eV": 0.75, "least_direct_gap_with_spin_orbit_eV": 1.01, "dimensions_of_bonding": 3, "is_polar": false, "nearest_neighbours_Å": {"Ta–Fe": 2.56, "Fe–Sn": 2.6, "Pd–Sn": 2.65}, "neighbours": {"Ta": "2 Fe at 2.56 Å, 2 Pd at 2.70 Å and 6 Sn at 2.88 to 3.21 Å", "Fe": "4 Ta at 2.56 Å and 4 Sn at 2.60 Å", "Pd": "4 Sn at 2.65 Å and 4 Ta at 2.70 Å", "Sn": "2 Fe at 2.60 Å, 2 Pd at 2.65 Å and 6 Ta at 2.88 to 3.21 Å"}, "lowest_mixture_of_other_formulas": [{"formula": "PdSn2", "space_group": "Fm-3m", "share_of_atoms": 0.368, "formation_energy_eV_per_atom": -0.338, "structure_is_by_analogy": true}, {"formula": "Ta6Fe7", "space_group": "R-3m", "share_of_atoms": 0.309, "formation_energy_eV_per_atom": -0.094, "structure_is_from": "the Materials Project"}, {"formula": "Ta13Sn3", "space_group": "Pmmm", "share_of_atoms": 0.234, "formation_energy_eV_per_atom": -0.091, "structure_is_from": "our own calculations"}, {"formula": "PdSn", "space_group": "Pnma", "share_of_atoms": 0.088, "formation_energy_eV_per_atom": -0.503, "structure_is_from": "the Materials Project"}], "energy_above_that_mixture_meV_per_atom": 71}, "notes_on_the_results": {"notes": ["The formation energy is relative to bcc Ta, ferromagnetic bcc Fe, fcc Pd (ferromagnetic in r²SCAN, unlike the real metal; the moments lower that metal by about 10 meV per Pd atom) and grey Sn.", "The PdSn₂ in the mixture lies 7 meV per atom below a measured form, which is in space group I4_1/acd (COD 1536200).", "No moments survive from a start with parallel spins.", "The band gap is indirect, from the zone-boundary point k = (0.5, 0.5, 0) to a point near k = (0, 0, 0.81). The least direct gap lies at Γ. Here k is in the reciprocal axes of the conventional cell."]}, "run_times": {"relaxation_and_ground_state": ["The learned potential PET-OMat, first guess at the structure, which DFT may not use (12 atoms): 13 s on 4 vCPUs (AMD EPYC).", "r²SCAN single point, 4 runs (12 atoms): from 13 s (75 k-points) to 38 s (75 k-points, spin-polarised) on 4 vCPUs (AMD EPYC), summing to 91 s.", "r²SCAN relaxation (12 atoms, 75 k-points, 5 steps): 19 s on 4 vCPUs (AMD EPYC).", "r²SCAN single point with band energies, 3 runs (12 atoms, 5×5×5 k-mesh): from 18 s (bands at 6 k-points) to 41 s (bands at 71 k-points) on 4 vCPUs (AMD EPYC), summing to 79 s.", "r²SCAN+SOC single point with band energies (12 atoms, 75 k-points, bands at 10 k-points): 16 s on 16 vCPUs (AMD EPYC).", "Together these used 18 vCPU-minutes."]}}